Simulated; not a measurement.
{"formula": "Sr2TaMoO6", "space_group": "I4/m", "property": "surface energy and band edges", "of": {"face": "(1 0 1)", "terminations": ["O, with SrO at 0.20 Å beneath it as cut", "Mo, with O at 0.98 Å beneath it as cut"]}, "method": {"name": "r²SCAN+U (U = 2.7 eV on Mo) on a slab", "program": "dft"}, "notes": ["The cut breaks 21.3 Sr–O (2.61 to 3.14 Å) and 10.6 Mo–O (2.10 to 2.11 Å) bonds per nm², for the two new faces together.", "The slab's two sides differ, so its energy and stress are their means, and any pair of numbers is in the order of the terminations.", "With a U, the d or f electrons at a face may have several states, and no other was sought.", "The slab is bare and stoichiometric. A learned potential (PET-OMat) chose its cut.", "The values leave out spin–orbit coupling.", "The remaining notes are on the crystal's structure and ground state.", "The gap in r²SCAN+U may be too narrow, but a U on Mo or W can also open a gap in a crystal that is really a metal.", "r²SCAN+U can choose the wrong magnetic order, or give one to a crystal that really has none."], "caution": "Some of these results are doubtful; see the notes after them.", "values": {"mean_surface_energy_J_per_m2": null, "ionisation_energy_eV": null, "electron_affinity_eV": null}, "structure": {"cell": {"a": 5.674, "c": 8.161}, "sites": [["Sr", "4d", 0, 0.5, 0.25], ["Ta", "2a", 0, 0, 0], ["Mo", "2b", 0, 0, 0.5], ["O", "4e", 0, 0, 0.2428], ["O", "8h", 0.194, 0.2902, 0]], "relaxed_in": "r²SCAN+U (U = 2.7 eV on Mo)", "starting_structure": "a calculated one, made by putting other elements into a structure from the Materials Project or the Crystallography Open Database and relaxing it with the learned potential PET-OMat", "slab": {"atoms": 100, "thickness_A": 23.3, "surface_cell": {"a": 5.67, "b": 9.94, "gamma": 90.0}}}, "ground_state": {"method": "r²SCAN+U", "program": "dft", "energy_above_hull_meV_per_atom": 0, "magnetic_order": "antiferromagnetic"}, "notes_on_the_results": {"notes": ["As cut, the slab has an electric field inside, from a polar cut or from charge that passes between its sides, and it wasn't relaxed. Another termination of this face needn't have one. Such a field tilts a slab's levels, and makes its energy depend on its thickness. So its figures are unreliable, and none is given as a value.", "The remaining notes are on the crystal's structure and ground state.", "The lowest calculated mixture of competing phases rests on the fitted energy of Mo, with which that metal's compounds are usually off by 0.1 eV for each of its atoms, and seldom by over 0.3. Alloys and other metal-rich compounds of Mo are left out in r²SCAN+U, and one of them might lower the mixture."], "on_the_method": {"known_error": "None applies, since it gives no value."}}, "run_times": {"this_property": ["The learned potential PET-OMat, first guess at the structure, which DFT may not use (20 atoms): 16 s on 4 vCPUs (AMD EPYC).", "The learned potential PET-OMat, screening and relaxations of candidate slabs, 4 runs: from 1.7 min (at most 96 atoms, 1 face) to 10 min (at most 200 atoms, 7 faces) on 16 vCPUs (AMD EPYC), summing to 20 min.", "r²SCAN+U single point, 16 runs (spin-polarised): from 40 s (40 atoms, 9 k-points, cell with vacuum) to 33 min (100 atoms, 60 k-points, cell with vacuum) on 16 vCPUs (Intel Xeon), summing to 97 min.", "r²SCAN+U single point, 3 runs (20 atoms, spin-polarised): from 17 s (48 k-points) to 31 s (72 k-points) on 4 vCPUs (Intel Xeon), summing to 69 s.", "r²SCAN+U relaxation in a fixed cell, 6 runs (spin-polarised, cell with vacuum): from 49 s (40 atoms, 9 k-points, 6 steps) to 4.8 min (100 atoms, 6 k-points, 10 steps) on 16 vCPUs (Intel Xeon), summing to 13 min.", "r²SCAN+U single point with band energies, 3 runs (spin-polarised, cell with vacuum): from 2.5 min (60 atoms, 16 k-points, bands at 20 k-points) to 11 min (100 atoms, 12 k-points, bands at 22 k-points) on 16 vCPUs (Intel Xeon), summing to 20 min.", "r²SCAN+U single point with band energies (20 atoms, 32 k-points, bands at 1 k-point, spin-polarised): 20 s on 4 vCPUs (Intel Xeon).", "HSE06 single point with band energies (20 atoms, 32 k-points, bands at 1 k-point, spin-polarised): 37 s on 16 vCPUs (AMD EPYC).", "PBEsol+U single point (20 atoms, 18 k-points, spin-polarised): 8 s on 4 vCPUs (AMD EPYC).", "HSE06 single point (20 atoms, 32 k-points, spin-polarised): 1.8 min on 16 vCPUs (AMD EPYC).", "HSE06 single point, 3 runs (spin-polarised, cell with vacuum): from 3.0 min (40 atoms, 9 k-points) to 11 min (60 atoms, 6 k-points) on 16 vCPUs (Intel Xeon), summing to 17 min.", "Together these used 45 vCPU-hours.", "These runs were for 5 cuts of its faces together."]}}